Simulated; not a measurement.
{"formula": "Ba6Cu3N5", "space_group": "P4_2mc", "property": "band gap under pressure", "method": {"name": "r²SCAN, from cells of slightly less and more volume with the shape and atoms relaxed, at 0 K", "program": "dft", "known_error": "In our tests of r²SCAN on nine mostly stiff crystals without moments, the gap's dE/d ln V was on average 1.0 eV from the measured one and its dE/dP 7 meV per GPa, though a soft crystal's error per GPa can be many times that."}, "caution": "Some of these results are doubtful; see the notes after them.", "structure": {"cell": {"a": 9.062, "c": 7.675}, "sites": [["Ba", "2a", 0, 0, -0.011], ["Ba", "2c", 0, 0.5, 0], ["Ba", "8f", 0.2647, 0.3054, 0.6828], ["Cu", "2b", 0.5, 0.5, 0.4449], ["Cu", "4d", 0.3637, 0, 0.903], ["N", "2c", 0, 0.5, 0.5876], ["N", "4d", 0.2255, 0, 0.7235], ["N", "4e", 0.2966, 0.5, 0.9562]], "relaxed_in": "r²SCAN", "starting_structure": "a guess, made by putting other elements into another crystal's structure, and relaxing or resizing it with learned potentials"}, "values": {"gap_slope_with_pressure_meV_per_GPa": 14.8, "gap_slope_with_log_volume_eV": -0.81, "least_direct_gap_slope_with_log_volume_eV": -1.6, "hydrostatic_bulk_modulus_GPa": 54.3}, "ground_state": {"method": "r²SCAN", "program": "dft", "energy_above_hull_meV_per_atom": 7, "band_gap_eV": 0.62, "magnetic_order": "none"}, "notes_on_the_results": {"notes": ["With 2% less and more volume (steps of 0.02 in ln V), and the shape and atoms relaxed, the pressure changes by +1.13 and −1.04 GPa, which is a bulk modulus of 54.3 GPa. Each 1% of volume changes a by 0.27% and c by 0.46%.", "The r²SCAN gap changes by +15 meV when squeezed and by −17 meV when stretched, so dE/d ln V is −0.81 eV and dE/dP is 14.8 meV per GPa.", "The least direct gap changes by +32 meV when squeezed and by −32 meV when stretched, so its dE/d ln V is −1.60 eV and its dE/dP is 29.4 meV per GPa.", "A slope of under 1 eV in the volume is within the method's error, so even its sign is unsure.", "The remaining notes are on the crystal's structure and ground state.", "At its size, the gap in r²SCAN is typically 20 to 40% too narrow, by our tests, and can be under half the real one."]}, "run_times": {"this_property": ["r²SCAN relaxation in a fixed cell, 5 runs (28 atoms, 72 k-points): from 18 s (1 step) to 60 s (5 steps) on 16 vCPUs (AMD EPYC), summing to 3.3 min.", "r²SCAN single point with band energies, 3 runs (28 atoms, 36 k-points, bands at 26 k-points): 22 to 24 s each on 16 vCPUs (AMD EPYC), summing to 69 s.", "Together these used 72 vCPU-minutes."]}}